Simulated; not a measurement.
{"formula": "MgSiP2", "space_group": "Pna2_1", "property": "point defect", "of": {"defect": "Mg on Si's site"}, "method": {"name": "HSE06 supercell at one k-point, with the atoms held where r²SCAN left them after a search in PBEsol, and corrected for its size", "program": "VASP 6.6.1, with our DFT code for the band gap and the permittivities, and pydefect 0.10.1 for the correction", "known_error": "This sort of defect wasn't checked systematically, but donors' levels deeper than 0.1 eV were 0.3 eV from measured ones on average, and anion vacancies' 0.5 eV; it binds localised holes less deeply than our study in r²SCAN, by up to 2 eV in the widest gaps."}, "notes": ["Charges from +2 to −2 were calculated, in a supercell of 64 atoms whose images lie 12.2 Å apart. There, at one mean-value k-point, away from Γ, VASP relaxed 17 defect structures with PBEsol, and then, with r²SCAN, the best at each charge that the defect held. A relaxation stops, often at its first step in the second functional, once it is predicted to gain under 4 meV more in the first or 8 meV in the second, and that gain is counted. One that runs out of steps may have up to 50 meV left. The size correction (after Kumagai and Oba) uses a static permittivity of 9.7 to 10.4 by axis.", "Only the nearest neighbours are listed, so longer bonds may be left out.", "The remaining notes are on the crystal's structure and ground state.", "The gap in r²SCAN is typically 20 to 30% too narrow, by our tests."], "caution": "Some of these results are doubtful; see the notes after them.", "structure": {"cell": {"a": 6.574, "b": 8.04, "c": 6.349}, "sites": [["Mg", "4a", 0.0881, 0.1205, 0], ["Si", "4a", 0.0694, 0.626, 0.0038], ["P", "4a", 0.0524, 0.6072, 0.3593], ["P", "4a", 0.1029, 0.1458, 0.3997]], "relaxed_in": "r²SCAN", "starting_structure": "a calculated one from the Alexandria database"}, "values": {"host_band_gap_eV": 2.54, "stable_charges": [0, -1, -2], "further_charges_may_be_stable": true, "transition_levels": [{"charges": "0/-1", "above_valence_band_eV": null, "below_conduction_band_eV": null}, {"charges": "-1/-2", "above_valence_band_eV": 0.86, "below_conduction_band_eV": 1.69}]}, "ground_state": {"method": "r²SCAN", "program": "our DFT code", "energy_above_hull_meV_per_atom": 0, "magnetic_order": "none"}, "notes_on_the_results": {"notes": ["VASP then ran HSE06 on three of the defect's structures and on the perfect cell, with the atoms held. Those are the states that were stable in r²SCAN or might become so, and the hybrid hasn't tested any other charge. The valence-band top is the perfect cell's highest level, moved by r²SCAN's step from its k-point to the true top, and the gap of 2.5 eV is HSE06's by our DFT code.", "As the Fermi level rises through the gap, the defect's charge goes from 0 to −1, then −2. (0/−1) isn't settled: at a charge of 0, a further hole may well be held like the one before it, but this method can't show by how much. (−1/−2) lies 0.86 eV above the valence-band top and 1.69 eV below the conduction-band bottom. It isn't known whether the defect can turn positive.", "Counting from the valence-band top, the study from r²SCAN's energies, in the same gap, has (0/−1) not settled; (−1/−2) at 0.91 eV. That study's energy at a charge of −1 isn't plain r²SCAN's, whose self-interaction tends to spread a carrier. The trapped hole's energy is taken from its orbital, as calculated in the same structure without that carrier.", "At a charge of −2, it has 4 P at 2.45 Å, where Si had 4 P at 2.24 to 2.27 Å. At a charge of −1, with one unpaired electron and 53% of the atoms' spin on three P, it has 4 P at 2.43 to 2.51 Å, where Si had 4 P at 2.24 to 2.27 Å.", "At a charge of −1 a carrier has a wide orbital, which in so small a cell gains up to 0.10 eV too much by exchange with itself, so it may be bound that much less. With self-interaction taken out, the study in r²SCAN traps a hole 0.91 eV from the valence-band top, at a charge of −1. Methods can differ by half an eV or more on such a carrier, even on one structure.", "HSE06 often makes so wide a gap too narrow, by a few tenths of an eV or, in the widest, by over 2 eV, so levels may lie further from one edge or both than is given, and one just inside the true gap may be missed.", "Another form of this crystal is 2 meV per atom lower, so this one may be unstable to a distortion that this supercell can't hold."]}, "run_times": {"this_property": ["Our DFT code, r²SCAN single point (16 atoms, 36 k-points): 12 s on 4 vCPUs (AMD EPYC).", "Our DFT code, HSE06 single point with band energies (16 atoms, 36 k-points, bands at 6 k-points): 2.0 min on 16 vCPUs (AMD EPYC).", "Our DFT code, r²SCAN single point with band energies (16 atoms, 64 k-points, bands at 4 k-points): 15 s on 4 vCPUs (AMD EPYC).", "Our DFT code, r²SCAN DFPT Γ-point phonons, permittivity and Born charges with their ground state (16 atoms, 48 k-points, 180-point k-mesh for the density and further k-points of its own for the field's response): 90 s on 16 vCPUs (AMD EPYC).", "pydefect, finite-size charge corrections, 25 runs: 2 to 3 s each on 4 vCPUs, summing to 51 s.", "Its runs, timed or not, include those on the perfect crystal, and the semilocal search for the defect's structures."]}}